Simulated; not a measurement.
{"formula": "CsLiReCl6", "space_group": "P312", "property": "Bader charges", "method": {"name": "r²SCAN+rVV10, with Bader's analysis of the density", "program": "our DFT code", "known_error": "In our tests on over 100 crystals, our DFT code's and VASP's mean charges of an element differed by 0.01 e in the median, and by about 0.3 e at most, in perchlorates, where our DFT code's match a calculation with all the electrons."}, "notes": ["A Bader charge is not an oxidation state: in a salt it's usually smaller, and in an alloy it also counts how the atoms share the space.", "Our own script averages the atoms' charges, and gives any maximum of the density on a bond between two like atoms of a non-metal or metalloid to those atoms.", "The values leave out spin–orbit coupling.", "The remaining notes are on the crystal's structure and ground state.", "Without a U, the gap in r²SCAN+rVV10 of a compound with moments on an open d shell can be several times too narrow.", "With spin–orbit coupling a gap in r²SCAN+rVV10 is usually too narrow, so it needn't be nearer the real one than the gap without.", "The magnetic orders were compared without spin–orbit coupling, which is strong on Re, and can change which is lowest.", "r²SCAN+rVV10 can choose the wrong magnetic order, or give one to a crystal that really has none."], "values": {"mean_charges_e": {"Cs": 0.9, "Li": 0.91, "Re": 1.85, "Cl": -0.61}, "mean_basin_volumes_Å3": {"Cs": 38.5, "Li": 3.6, "Re": 13.3, "Cl": 30.9}}, "structure": {"cell": {"a": 6.337, "c": 7.79}, "sites": [["Cs", "1a", 0, 0, 0], ["Li", "1d", "1/3", "2/3", 0.5], ["Re", "1f", "2/3", "1/3", 0.5], ["Cl", "6l", 0.3718, 0.0201, 0.6755]], "relaxed_in": "r²SCAN+rVV10", "starting_structure": "a calculated one from the Alexandria database"}, "ground_state": {"method": "r²SCAN+rVV10", "program": "our DFT code", "energy_above_hull_meV_per_atom": 45, "magnetic_order": "antiferromagnetic"}, "notes_on_the_results": {"notes": ["The basins leave out 11% of the cell, where the density is under 0.001 electrons per bohr³."]}, "run_times": {"this_property": ["Our DFT code, r²SCAN+rVV10 single point with Bader charges (18 atoms, 90 k-points, spin-polarised): 40 s on 16 vCPUs (Intel Xeon)."]}}